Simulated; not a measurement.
{"formula": "Cu2ZrBr6", "space_group": "R-3", "property": "refractive index and optical absorption", "method": {"name": "r²SCAN+rVV10 by independent particles, moved to HSE06's gap, without excitons, local fields, phonons or spin–orbit coupling", "program": "dft", "known_error": "In our tests on 54 crystals with direct gaps over 1.2 eV, it missed the refractive index measured below the gap by 3% on average, while Abbe numbers were about a quarter too high, and absorption near the edge was often only half the measured."}, "notes": ["Local fields would lower the index and the absorption most for light polarised perpendicular to its layers. In our tests on four layered semiconductors, that index less the one within the layers was 0.2 to 0.6 too high, so a large birefringence may be half the real one, and a small one many times too small or of the wrong sign.", "The onsets share the error of HSE06's gap. In our tests on nine compounds of Cu with an early transition metal, HSE06 was usually too wide, by 0.3 eV on average, and in two such oxides of Ag it was within 0.25.", "Coordinates of k are in the reciprocal axes of the conventional cell.", "The remaining notes are on the crystal's structure and ground state.", "r²SCAN binds monovalent Cu in halides too weakly against divalent Cu and the metal, by 0.3 to 0.5 eV for each Cu atom in our tests against measurement. So it makes the real CuCl, CuBr and CuI unstable, and halides with less Cu too stable.", "r²SCAN+rVV10 puts Cu's and Ag's filled d levels too high, so such a compound's gap is typically 1 to 2 eV too narrow, and can close."], "caution": "Some of these results are doubtful; see the notes after them.", "structure": {"cell": {"a": 6.662, "c": 18.773}, "sites": [["Cu", "6c", 0, 0, 0.2581], ["Zr", "3a", 0, 0, 0], ["Br", "18f", 0.0172, 0.3289, 0.083]], "relaxed_in": "r²SCAN+rVV10", "starting_structure": "a calculated one, made by putting other elements into a structure from the Materials Project or the Crystallography Open Database and relaxing it with the learned potential PET-OMat"}, "values": {"refractive_index_at_long_wavelengths": 2.22, "electronic_permittivity": 4.91, "refractive_index_at_589_nm": 2.44, "refractive_index_at_589_nm_by_polarisation": {"across c": 2.54, "along c": 2.21}, "birefringence_at_long_wavelengths": 0.206, "birefringence_at_589_nm": 0.324, "abbe_number": null, "onset_of_direct_absorption_at_1_per_μm_eV": 2.77, "onset_above_band_gap_eV": 0.23, "onset_of_direct_absorption_at_10_per_μm_eV": 2.84, "direct_absorption_at_589_nm_per_μm": 0, "efficiency_of_an_ideal_solar_cell_0.5_μm_thick_by_direct_absorption_percent": 6.8}, "ground_state": {"method": "r²SCAN+rVV10", "program": "dft", "energy_above_hull_meV_per_atom": 33, "magnetic_order": "none"}, "notes_on_the_results": {"notes": ["Every transition is moved up by 1.13 eV, which makes the least direct gap 2.77 eV, as in HSE06. The band gap in HSE06 is 2.54 eV, and without phonons nothing is absorbed between the two.", "The transition across r²SCAN+rVV10's least direct gap, at a point near k = (0.45, 0.07, 0.46), is weak: its Kane energy 2|p|²/m is 0.09 eV, as a mean over polarisations. The first transition at that point whose mean Kane energy is 1 eV or more lies 2.49 eV higher. But absorption is strong just above that gap, so the transition across the least direct gap doesn't describe the edge.", "Up to 10 eV, the mean ε₂, smoothed by 0.1 eV, has peaks of 7.7 at 3.1 eV, 4.6 at 5.3 eV, 5.1 at 7.5 eV and 5.1 at 9.0 eV.", "The mean index rises by 0.3234 from 656 to 486 nm, for an Abbe number of 4.4, which doesn't count, since with phonons the crystal would absorb some of that light across its indirect gap.", "Sunlight (AM1.5G) offers 5.7 mA/cm² above the band gap of 2.54 eV, of which a film 500 nm thick on a mirror, with no reflection at its front, absorbs 3.3 by direct transitions. With only the radiative loss of a perfect absorber with that gap, a film's efficiency would be 6.8%."]}, "run_times": {"this_property": ["HSE06 single point with band energies (9 atoms, 4×4×4 k-mesh, bands at 2 k-points): 33 s on 16 vCPUs (Intel Xeon).", "r²SCAN+rVV10 single point with independent-particle optics (9 atoms, 81 k-points, 95 bands, k·p interpolation between the k-points): 34 s on 4 vCPUs (Intel Xeon).", "r²SCAN+rVV10 single point with independent-particle optics (9 atoms, 81 k-points, 1 k-point for the optics, 22 empty bands): 18 s on 4 vCPUs (Intel Xeon).", "Together these used 12 vCPU-minutes."]}}